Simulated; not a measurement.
{"formula": "AlF3", "space_group": "P4/nmm", "property": "point defect", "of": {"defect": "interstitial Al"}, "method": {"name": "r²SCAN supercell at one k-point, searched from several starting structures in PBEsol, relaxed in VASP, given its energies by single points in our DFT code, corrected for its size, and set against HSE06's band edges", "program": "VASP 6.6.1 for the supercells' structures, with our DFT code for their energies, our DFT code for the band edges and the permittivity, and pydefect 0.10.1 for the correction", "known_error": "This sort of defect wasn't checked systematically, but donors' levels deeper than 0.1 eV were 0.4 eV from measured ones on average, and anion vacancies' 0.6 eV; formation energies were 0.5 eV off for Schottky and Frenkel pairs, nearly all in halides, and a like calculation of neutral oxygen vacancies was 0.8 eV off. All those tests but the oxygen vacancies' had VASP's energies for the supercells, and not our DFT code's. The cells weren't relaxed again in our DFT code, which would usually change the energies only slightly. A capture's relaxation and emission peak are more sensitive to that."}, "notes": ["Charges from +3 to −1 were calculated, in a supercell of 128 atoms whose images lie 12.5 Å apart. There, at one mean-value k-point, away from Γ, VASP relaxed 15 defect structures with PBEsol, and then, with r²SCAN, the best at each charge that the defect held. A relaxation stops, often at its first step in the second functional, once it is predicted to gain under 4 meV more in the first or 8 meV in the second, and that gain is counted. One that runs out of steps may have up to 50 meV left. The size correction (after Kumagai and Oba) uses a static permittivity of 4.4 to 4.8 by axis.", "The remaining notes are on the crystal's structure and ground state.", "A real form can lie above another if it is made at high pressure or temperature. DFT can also misrank two forms, as r²SCAN puts rutile above anatase, and hcp Co above bcc.", "The gap of a halide in r²SCAN is typically 25 to 35% too narrow, by our tests."], "caution": "Some of these results are doubtful; see the notes after them.", "values": {"host_band_gap_eV": 10.03, "stable_charges": [3, 2, 1, 0, -1], "transition_levels": [{"charges": "+3/+2", "above_valence_band_eV": 5.28, "below_conduction_band_eV": 4.75}, {"charges": "+2/+1", "above_valence_band_eV": 5.47, "below_conduction_band_eV": 4.56}, {"charges": "+1/0", "above_valence_band_eV": 7.97, "below_conduction_band_eV": 2.05}, {"charges": "0/-1", "above_valence_band_eV": 8.4, "below_conduction_band_eV": 1.63}], "formation_energy_with_fermi_level_at_valence_band_top_eV": {"+3": -13.21, "+2": -7.93, "+1": -2.46, "0": 5.51, "-1": 13.91}, "formation_energy_with_fermi_level_in_mid_gap_eV": 1.83, "growth_for_these_energies": {"favours_the_defect": "most", "chemical_potentials_from_elements_at_0_K_eV": {"Al": 0.0}, "in_equilibrium_with": ["elemental Al"]}, "opposite_growth": {"chemical_potentials_from_elements_at_0_K_eV": {"Al": -12.12}, "in_equilibrium_with": ["F₂ gas at 1000 K and 1 bar"], "adds_to_formation_energy_eV": 12.12}, "unpaired_electrons": {"+3": 0, "+2": 1, "+1": 0, "0": 1, "-1": 0}, "capture_of_a_carrier": {"charge_before": 2, "captures": "hole", "zero_phonon_line_eV": 5.28, "relaxation_energy_eV": 3.68, "mean_phonon_energy_meV": null, "huang_rhys_factor": null, "classical_barrier_to_nonradiative_capture_eV": null, "emission_peak_if_radiative_eV": 1.6, "emission_width_at_300_K_eV": 1.12}}, "structure": {"origin_choice": 2, "cell": {"a": 10.2, "c": 7.188}, "sites": [["Al", "2c", 0.25, 0.25, 0.0907], ["Al", "2c", 0.25, 0.25, 0.5876], ["Al", "4d", 0, 0, 0], ["Al", "8i", 0.25, 0.5864, 0.6715], ["F", "2c", 0.25, 0.25, 0.3378], ["F", "2c", 0.25, 0.25, 0.8412], ["F", "4f", 0.75, 0.25, 0.2448], ["F", "8h", 0.1267, 0.8733, 0.5], ["F", "8i", 0.25, 0.0764, 0.5887], ["F", "8j", 0.1212, 0.1212, 0.0909], ["F", "16k", 0.0516, 0.6225, 0.1629]], "relaxed_in": "r²SCAN", "starting_structure": "a measured one from the Crystallography Open Database"}, "ground_state": {"method": "r²SCAN", "program": "our DFT code", "energy_above_hull_meV_per_atom": 23, "magnetic_order": "none"}, "notes_on_the_results": {"notes": ["Aligned by the mean electrostatic potential, HSE06's valence-band top lies 1.17 eV below r²SCAN's, and its conduction-band bottom 0.25 eV above r²SCAN's, whose gap is 8.61 eV with the supercell's settings. Unless it is said below, a deep level stays put while those edges move, so its depth changes by that edge's shift.", "The formation energies and levels are from single points in our DFT code with r²SCAN, at the same k-point, on the structures that VASP relaxed: the perfect cell's and the defect's at charges of +3, +2, +1, 0 and −1. The elements' energies are our DFT code's too, as the chemical potentials are. The structures, the spins, the orbitals that decide which states count and the relaxation that follows a capture are VASP's. So are r²SCAN's own gap and band edges above, and the energy by which the perfect crystal traps a carrier, which therefore compares only roughly with the energies here.", "At a charge of +3, it has 5 F at 1.70 to 1.87 Å, and one F atom has moved 0.8 Å towards it. At a charge of +2, with one unpaired electron and 65% of the atoms' spin on one Al, it has 3 F at 1.84 to 2.01 Å. At a charge of +1, it has 3 F at 2.02 to 2.37 Å. At a charge of 0, with one unpaired electron and 68% of the atoms' spin on two Al, it has 1 F at 1.85 Å, and 2 F atoms have moved 0.8 Å away from it. At a charge of −1, it has 3 F at 1.82 to 1.97 Å, and 2 F atoms have moved 1.2 to 1.4 Å off their sites.", "At a charge of +2 the defect can capture a hole from the valence-band top, which frees 5.28 eV. The atoms then rearrange, by 24.2 amu^½ Å in mass-weighted distance, and give 3.68 eV to phonons, so the emission peaks at 1.60 eV. Of that relaxation, 0.65 eV is the correction for the cell's size, mostly for the ions' polarisation beyond it. The motion and its forces are only those within the cell. An atom moves by 1.5 Å or more, so that distance is too long if a like site lies nearer. By the forces that set off that motion, the phonons' mean energy is 40 meV, and so the Huang–Rhys factor is 92. That makes the band 0.90 eV wide at half its height in the cold, and 1.12 eV at 300 K. The two states' parabolas cross 0.17 eV up, which is the classical barrier to capture without light. Any error in HSE06's gap passes into these energies. One pair of parabolas doesn't describe so long a move, so the phonons' energy, the Huang–Rhys factor and the barrier can't be trusted. The hole is taken from its band's edge, though by this method it first traps itself in this crystal, by 1.93 eV, which would lower the zero-phonon line by as much. In our tests in GaN, this method's emission peaks were 0.15 to 0.9 eV too low.", "F₂ is taken as no richer than at 1000 K and 1 bar, and all else is at 0 K. With the Fermi level less than 4.40 eV above the valence-band top its energy is below zero, so it would form until it had pushed the Fermi level back.", "The size correction reaches 3.7 eV, so the energy at a charge of +3 and +2 is less sure. The charge +2 is stable by only 0.10 eV, which is within this method's error, so it may not be stable at all. Each charge's spin was chosen at a k-point that splits degenerate levels, and in PBEsol unless another came close there, so a higher one may be the true one. Only its likeliest places were calculated, so a lower one may have been missed. Only the nearest neighbours are listed, so longer bonds may be left out. HSE06 often makes so wide a gap too narrow, by a few tenths of an eV or, in the widest, by over 2 eV, so levels may lie further from one edge or both than is given, and one just inside the true gap may be missed. The edges' error also passes into the formation energies of charged states, and of those with a shallow or localised carrier.", "The remaining notes are on the crystal's structure and ground state.", "The crystal lies 23 meV per atom above another structure of this formula, a measured one (COD 1000467) in space group R-3c."]}, "run_times": {"this_property": ["Our DFT code, r²SCAN single point, 7 runs: from 34 s (64 atoms, 16 k-points) to 1.7 min (128 atoms, 1 k-point) on 4 vCPUs, summing to 9.0 min.", "Our DFT code, HSE06 single point (64 atoms, 8 k-points): 1.8 min on 32 vCPUs (AMD EPYC).", "Our DFT code, r²SCAN single point with band energies (64 atoms, 36 k-points, bands at 4 k-points): 17 s on 16 vCPUs (AMD EPYC).", "Our DFT code, r²SCAN DFPT Γ-point phonons, permittivity and Born charges with their ground state (64 atoms, 16 k-points, further k-points of its own for the field's response): 3.8 min on 16 vCPUs (AMD EPYC).", "pydefect, finite-size charge corrections, 19 runs: 2 to 3 s each on 4 vCPUs (AMD EPYC), summing to 43 s.", "Its runs, timed or not, include those on the perfect crystal, and any on an element, but not those behind its hull of competing phases."]}}